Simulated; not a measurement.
{"formula": "NdSe", "space_group": "Fm-3m", "property": "optical response and colour of a metal", "method": {"name": "r²SCAN+rVV10", "program": "our DFT code", "known_error": "In our tests on 21 metals, its reflectance near 633 nm missed the measured one by 4 percentage points in the median, but by 19 to 28 in copper, TiN and AuAl₂, and in an earlier test by 38 in VN."}, "notes": ["The spectrum is that of independent particles, without local fields or spin–orbit coupling. The free electrons' damping isn't calculated, but taken as 0.1 eV. The transitions between bands are smeared by 0.1 eV, and their lifetimes, which would smooth peaks and dips, are left out.", "A reflectance is a flat surface's at normal incidence, and the colour is that of its mirror reflection in daylight. They and ε are means over polarisations. The film is free-standing and has that mean ε, and the sunlight is AM1.5G. The sphere is far smaller than the wavelength, and a value for a range is a mean over photon energy. The dip is the lowest clear local minimum from 390 to 750 nm, and its place is only rough.", "The 4f electrons of Nd are held in the core, so every transition from or to them is missing.", "The lowest plasmon is taken as the first energy at which ε₁ rises through zero with an ε₂ under 2, or under 5 if that zero is sharp. The strongest peak of energy loss can lie far higher.", "The remaining notes are on the crystal's structure and ground state.", "Nd is calculated as trivalent, with its 4f electrons held in the core, so their moment and levels are left out. Its PAW file is pslibrary's, regenerated with an added f projector that was set by agreement with VASP."], "caution": "Some of these results are doubtful; see the notes after them.", "values": {"unscreened_plasma_energy_of_free_electrons_eV": 6.42, "lowest_plasmon_eV": 2.59, "interband_onset_eV": null, "width_of_clear_window_above_plasmon_eV": 0.04, "reflectance_percent": {"450 nm": 7, "550 nm": 60, "633 nm": 79, "650 nm": 82}, "permittivity_at_633_nm": {"ε1": -5.0, "ε2": 1.6}, "dip_in_reflectance": {"wavelength_nm": 430, "reflectance_percent": 6}, "interband_ε2": {"0.5 eV": 2.2, "0.75 eV": 1.2, "1 eV": 1.1, "1.25 eV": 1.1, "1.5 eV": 1.1, "2 eV": 1.1, "3 eV": 1.2, "5 eV": 6.7}, "plasmonic_quality_−ε1/ε2_at_633_nm": 3.1, "colour_CIELAB": {"L*": 81, "a*": 1, "b*": 70, "C*": 70}, "sunlight_absorbed_by_an_opaque_piece_percent": 29, "daylight_through_a_10_nm_film_percent": 83, "absorption_of_a_small_sphere_in_water_um2_per_um3": {"400 to 700 nm": 51, "700 to 1350 nm": 4.1}, "mean_interband_ε2_from_800_to_2500_nm": 1.2}, "structure": {"cell": {"a": 5.945}, "sites": [["Nd", "4a", 0, 0, 0], ["Se", "4b", 0.5, 0.5, 0.5]], "relaxed_in": "r²SCAN+rVV10", "starting_structure": "a measured one from the Crystallography Open Database"}, "ground_state": {"method": "r²SCAN+rVV10", "program": "our DFT code", "energy_above_hull_meV_per_atom": 0, "magnetic_order_without_4f_moments": "none"}, "notes_on_the_results": {"notes": ["With the transitions between bands, the lowest plasmon lies at 2.59 eV, where the mean ε₁ rises through zero and ε₂, with the free electrons' part, is 1.2.", "Up to 8 eV, the mean ε₂ of the transitions between bands has local peaks of 8.5 at 5.8 eV and 8.6 at 7.3 eV. It is already over 1 at 0.3 eV, the lowest energy that is looked at, so no onset is given. But it falls under 1 higher up. Counting only energies below 5 eV, it stays there longest from 2.43 eV, and that stretch ends at 2.63 eV. It stays under 1 from the plasmon up to 2.63 eV, which is a clear window of 0.04 eV, less than the transitions are smeared by.", "Between 0.5 and 5 eV, a small sphere of it in water absorbs with its most prominent peak at 2.11 eV, where its cross-section for each volume is 148 μm² per μm³ and ε is −3.4 + 1.5i. The sphere's plasmon needs ε₁ near −3.5 and a small ε₂."]}, "run_times": {"this_property": ["Our DFT code, r²SCAN+rVV10 single point with independent-particle optics (2 atoms, 10×10×10 k-mesh, 21 empty bands): 16 s on 4 vCPUs (AMD EPYC)."]}}